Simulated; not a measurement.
{"formula": "WPt", "space_group": "Pmma", "property": "orbital make-up of the electronic states", "method": {"name": "r²SCAN, with Löwdin's projections of the states", "program": "our DFT code", "known_error": "In our tests on 61 crystals, our DFT code and VASP agreed within 0.05 eV on a centre and 1 point on a share nine times in ten, but another choice of orbitals often changes a share by 10 to 60% of itself, and typically moves a centre by 0.1 eV, or by 0.3 for an early metal's d and 0.7 for a metal's p."}, "notes": ["Our DFT code projects the states on free atoms' orbitals, made orthogonal by Löwdin's method, and our own script averages over energy, so counts and shares are approximate.", "A shell's centre is the mean energy of the middle 80% of its filled states, over all its element's atoms, and its marks are the means around their 10% and 90% points. Its count includes its share of the bonds, so a formally empty shell has one too.", "Energies are from the Fermi level, and states are counted down to −12 eV, or −17 for W 5d. A shell may have gaps between its marks, so its centre is a mean and needn't be a level. Weight in a distant band can pull a mark far out, and the centre too.", "Densities of states are of both spins, and are converged to about 5%, except beside narrow peaks and in dips. Those at the Fermi level are averaged over about 0.1 eV, so beside a steep edge they take in its tail.", "The rest of the states lies in shells that aren't named, such as most elements' outer s, or in no orbital, as between the atoms. Most metals' empty p shells aren't projected on, so their neighbours' counts and shares take in part of that weight.", "These states are calculated without spin–orbit coupling, which would split Pt 5d and W 5d."], "values": {"filled_shells": {"W 5d": {"electrons_per_atom": 5.0, "centre_eV": -3.14, "lower_mark_eV": -6.7, "upper_mark_eV": -0.8}, "Pt 5d": {"electrons_per_atom": 8.8, "centre_eV": -4.71, "lower_mark_eV": -6.9, "upper_mark_eV": -2.1}}, "states_at_the_fermi_level_per_eV_per_atom": 0.6, "mean_states_per_eV_per_atom_in_ranges_from_the_fermi_level": {"−1.5 to 0 eV": 0.68, "−0.3 to 0 eV": 0.48, "0 to 0.3 eV": 0.64, "0 to 1.5 eV": 0.63}, "shares_at_the_fermi_level_percent": {"W 5d": 56, "Pt 5d": 36, "the rest": 7}, "states_at_the_fermi_level_per_eV_per_atom_of_its_element": {"W 5d": 0.67, "Pt 5d": 0.43}}, "structure": {"cell": {"a": 4.485, "b": 2.74, "c": 4.963}, "sites": [["W", "2e", 0.25, 0, 0.1626], ["Pt", "2f", 0.25, 0.5, 0.6626]], "relaxed_in": "r²SCAN", "starting_structure": "a calculated one from the Alexandria database"}, "ground_state": {"method": "r²SCAN", "program": "our DFT code", "energy_above_hull_meV_per_atom": 18, "magnetic_order": "none"}, "notes_on_the_results": {"notes": ["Within 1.5 eV of the Fermi level the density of states, per eV and atom and averaged over about 0.1 eV, is highest (1.20) at −1.30 eV. Within 1.5 eV of the Fermi level it is lowest (0.42) at −0.35 eV."]}, "run_times": {"this_property": ["Our DFT code, r²SCAN single point with density of states (4 atoms, 728 k-points, 4,680-point k-mesh for the density of states): 27 s on 4 vCPUs (AMD EPYC)."]}}